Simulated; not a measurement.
{"formula": "Li2GaH5", "space_group": "I4_1/amd", "property": "orbital make-up of the electronic states", "method": {"name": "r²SCAN, with Löwdin's projections of the states", "program": "our DFT code", "known_error": "In our tests on 61 crystals, our DFT code and VASP agreed within 0.05 eV on a centre and 1 point on a share nine times in ten, but another choice of orbitals often changes a share by 10 to 60% of itself, and typically moves a centre by 0.1 eV, or by 0.3 for an early metal's d and 0.7 for a metal's p."}, "notes": ["Our DFT code projects the states on free atoms' orbitals, made orthogonal by Löwdin's method, and our own script averages over energy, so counts and shares are approximate.", "A shell's centre is the mean energy of the middle 80% of its filled states, over all its element's atoms, and its marks are the means around their 10% and 90% points. Its count includes its share of the bonds, so a formally empty shell has one too.", "Energies are from the valence-band top, and states are counted down to −12 eV, or −17 for Ga 4s and Ga 4p. A shell may have gaps between its marks, so its centre is a mean and needn't be a level. Weight in a distant band can pull a mark far out, and the centre too.", "The shares of the highest filled and the lowest empty state are means over any states that are degenerate with them. Those within 0.3 eV can differ, since a flatter band nearby can outweigh that state.", "The rest of the states lies in shells that aren't named, such as most elements' outer s, or in no orbital, as between the atoms. Most metals' empty p shells aren't projected on, so their neighbours' counts and shares take in part of that weight.", "The remaining notes are on the crystal's structure and ground state.", "The gap in r²SCAN is typically 20 to 30% too narrow, by our tests."], "values": {"filled_shells": {"Ga 4s": {"electrons_per_atom": 0.9, "centre_eV": -7.05, "lower_mark_eV": -7.6, "upper_mark_eV": -4.7}, "Ga 4p": {"electrons_per_atom": 2.0, "centre_eV": -2.74, "lower_mark_eV": -3.9, "upper_mark_eV": -1.3}, "H 1s": {"electrons_per_atom": 1.3, "centre_eV": -2.72, "lower_mark_eV": -6.7, "upper_mark_eV": -0.4}}, "shares_within_0.3_eV_of_the_valence_band_top_percent": {"H 1s": 79, "Ga 4p": 9, "Ga 4s": 2, "the rest": 10}, "shares_within_0.3_eV_of_the_conduction_band_bottom_percent": {"Ga 4p": 42, "H 1s": 18, "Ga 4s": 11, "the rest": 29}, "shares_of_the_highest_filled_state_percent": {"H 1s": 82, "Ga 4p": 7, "Ga 4s": 1, "the rest": 10}, "shares_of_the_lowest_empty_state_percent": {"Ga 4p": 56, "H 1s": 17, "the rest": 28}}, "structure": {"origin_choice": 2, "cell": {"a": 5.344, "c": 11.648}, "sites": [["Li", "8c", 0, 0, 0], ["Ga", "4b", 0, 0.25, 0.375], ["H", "4a", 0, 0.75, 0.125], ["H", "16h", 0, 0.0075, 0.2974]], "relaxed_in": "r²SCAN", "starting_structure": "a calculated one from the Alexandria database"}, "ground_state": {"method": "r²SCAN", "program": "our DFT code", "energy_above_hull_meV_per_atom": 31, "magnetic_order": "none"}, "run_times": {"this_property": ["Our DFT code, r²SCAN single point with density of states (16 atoms, 5×5×5 k-mesh, 12×12×12 k-mesh for the density of states): 13 s on 16 vCPUs (Intel Xeon)."]}}